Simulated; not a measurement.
{"material": "amorphous Be₂Ta₂O₇ on 4H-SiC", "family": "amorphous insulators on GaN and silicon carbide", "design": {"channel": "4H-SiC", "host": "Be", "guest": "Ta", "share": 0.5, "nitrogen": 0}, "what": "one periodic stack of amorphous Be₂Ta₂O₇ and 4H-SiC(0001), with two interfaces", "formula": "Be20Ta20C120H24O82Si120", "method": "Quenched from the melt with the learned potential PET-MAD, and partly relaxed in r²SCAN with the channel's inner planes held. The barriers use this stack's line-up, HSE06 edges for the channel, and dielectric-dependent PBE0 edges for the vibrating glass. The channel is two mirrored halves, whose backs are capped with hydrogen and face each other across a gap.", "check_against_measurements": {"summary": "Barriers for holes were compared with 18 photoemission values from three groups, mostly of simple oxides on GaN. A change of insulator within one group's values was 0.63 eV off, against 1.03 eV for predicting no change, but among the metal oxides alone it was hardly better than predicting no change. Barriers for electrons failed the same check (1.6 eV off, no better than no change), and oxynitrides, the interface's own dipole and the other properties are unchecked.", "properties": {"barrier for holes": {"bar": "missed, with an error in a change of 0.63 eV, where 0.5 was allowed and predicting no change gives 1.03", "least_change_taken_as_resolved": "0.65 eV"}}, "failed": {"barrier for electrons": "an error in a change of 1.63 eV, against a bar of 0.50 and 1.60 for predicting no change"}}, "known_limit": "Against 12 measured cases on GaN and SiC, ten of this method's conduction edges were within about 0.8 eV, as often high as low. MgO's was about 3 eV too low, and that of an oxide of Al and Ti 1.5 eV too high. So a change in the barrier for electrons between insulators was no better than predicting none.", "caveats": ["By our own rule, a cell is partly crystallised if its cations' strongest Bragg peak is over half a perfect crystal's. Glassy ones have 0.15 to 0.4 of it, and some lie between.", "The hybrid's gaps of these glasses can miss those of real films by about 2 eV either way. Silica's is 9.9 eV against a measured 8.9 (Afanas'ev and Stesmans, 2000), and MgO's barriers on GaN are 2.3 eV for holes and 0.1 for electrons, against a measured 1.2 and 2.8 (Supardan and colleagues, 2019)."], "quench_ps": 14.7, "partly_crystallised": false, "strongest_bragg_peak_of_the_cations": 0.165, "barriers_ev": {"electrons": 0.466, "holes": 2.597}, "r2scan_gap_at_one_k_point_ev": 2.563, "largest_force_left_ev_angstrom": 0.088, "structure_from_learned_potential": {"lattice_angstrom": [[9.228, 5.328, 0.0], [-9.228, 5.328, 0.0], [0.0, 0.0, 44.586]], "sites_fractional": [["Si", 0.9988, 0.4997, 0.613], ["Si", 0.1678, 0.8367, 0.6145], ["Si", 0.0042, 0.0013, 0.6147], ["Si", 0.1679, 0.3352, 0.6136], ["Si", 0.3353, 0.6745, 0.6163], ["Si", 0.3332, 0.1693, 0.613], ["Si", 0.5056, 0.5064, 0.6145], ["Si", 0.6718, 0.8384, 0.6145], ["Si", 0.4991, 0.0034, 0.6154], ["Si", 0.6601, 0.3266, 0.6174], ["Si", 0.8361, 0.6698, 0.6145], ["Si", 0.837, 0.1675, 0.614], ["C", 0.1674, 0.6692, 0.6008], ["C", 0.334, 0.0021, 0.6], ["C", 0.1667, 0.1689, 0.5997], ["C", 0.3353, 0.5054, 0.602], ["C", 0.5025, 0.8373, 0.6014], ["C", 0.5008, 0.3365, 0.6007], ["C", 0.6708, 0.6717, 0.6001], ["C", 0.8378, 0.0017, 0.6001], ["C", 0.6677, 0.1661, 0.6011], ["C", 0.8291, 0.4979, 0.6019], ["C", 0.0023, 0.8349, 0.6002], ["C", 0.0017, 0.3345, 0.5996], ["Si", 0.1671, 0.6673, 0.5583], ["Si", 0.3335, 0.0002, 0.558], ["Si", 0.1662, 0.1668, 0.5578], ["Si", 0.3337, 0.5014, 0.5587], ["Si", 0.5004, 0.8342, 0.5587], ["Si", 0.5006, 0.3341, 0.5584], ["Si", 0.6676, 0.6677, 0.5581], ["Si", 0.834, 0.0, 0.5581], ["Si", 0.6664, 0.1664, 0.5587], ["Si", 0.8316, 0.4991, 0.5588], ["Si", 0.0004, 0.8336, 0.5581], ["Si", 0.0001, 0.3332, 0.5578], ["C", 0.1667, 0.5, 0.5442], ["C", 0.3333, 0.8333, 0.5442], ["C", 0.1667, 1.0, 0.5442], ["C", 0.3333, 0.3333, 0.5442], ["C", 0.5, 0.6667, 0.5442], ["C", 0.5, 0.1667, 0.5442], ["C", 0.6667, 0.5, 0.5442], ["C", 0.8333, 0.8333, 0.5442], ["C", 0.6667, 1.0, 0.5442], ["C", 0.8333, 0.3333, 0.5442], ["C", 0.0, 0.6667, 0.5442], ["C", 0.0, 0.1667, 0.5442], ["Si", 0.1667, 0.5, 0.5017], ["Si", 0.3333, 0.8333, 0.5017], ["Si", 0.1667, 1.0, 0.5017], ["Si", 0.3333, 0.3333, 0.5017], ["Si", 0.5, 0.6667, 0.5017], ["Si", 0.5, 0.1667, 0.5017], ["Si", 0.6667, 0.5, 0.5017], ["Si", 0.8333, 0.8333, 0.5017], ["Si", 0.6667, 1.0, 0.5017], ["Si", 0.8333, 0.3333, 0.5017], ["Si", 0.0, 0.6667, 0.5017], ["Si", 0.0, 0.1667, 0.5017], ["C", 0.1667, 0.6667, 0.4875], ["C", 0.3333, 0.0, 0.4875], ["C", 0.1667, 0.1667, 0.4875], ["C", 0.3333, 0.5, 0.4875], ["C", 0.5, 0.8333, 0.4875], ["C", 0.5, 0.3333, 0.4875], ["C", 0.6667, 0.6667, 0.4875], ["C", 0.8333, 0.0, 0.4875], ["C", 0.6667, 0.1667, 0.4875], ["C", 0.8333, 0.5, 0.4875], ["C", 0.0, 0.8333, 0.4875], ["C", 0.0, 0.3333, 0.4875], ["Si", 0.1667, 0.6667, 0.4452], ["Si", 0.3333, 0.0, 0.4452], ["Si", 0.1667, 0.1667, 0.4452], ["Si", 0.3333, 0.5, 0.4452], ["Si", 0.5, 0.8333, 0.4452], ["Si", 0.5, 0.3333, 0.4452], ["Si", 0.6667, 0.6667, 0.4452], ["Si", 0.8333, 0.0, 0.4452], ["Si", 0.6667, 0.1667, 0.4452], ["Si", 0.8333, 0.5, 0.4452], ["Si", 0.0, 0.8333, 0.4452], ["Si", 0.0, 0.3333, 0.4452], ["C", 1.0, 0.5, 0.4312], ["C", 0.1667, 0.8333, 0.4312], ["C", 0.0, 0.0, 0.4312], ["C", 0.1667, 0.3333, 0.4312], ["C", 0.3333, 0.6667, 0.4312], ["C", 0.3333, 0.1667, 0.4312], ["C", 0.5, 0.5, 0.4312], ["C", 0.6667, 0.8333, 0.4312], ["C", 0.5, 1.0, 0.4312], ["C", 0.6667, 0.3333, 0.4312], ["C", 0.8333, 0.6667, 0.4312], ["C", 0.8333, 0.1667, 0.4312], ["Si", 1.0, 0.5, 0.3887], ["Si", 0.1667, 0.8333, 0.3887], ["Si", 0.0, 0.0, 0.3887], ["Si", 0.1667, 0.3333, 0.3887], ["Si", 0.3333, 0.6667, 0.3887], ["Si", 0.3333, 0.1667, 0.3887], ["Si", 0.5, 0.5, 0.3887], ["Si", 0.6667, 0.8333, 0.3887], ["Si", 0.5, 1.0, 0.3887], ["Si", 0.6667, 0.3333, 0.3887], ["Si", 0.8333, 0.6667, 0.3887], ["Si", 0.8333, 0.1667, 0.3887], ["C", 0.1667, 0.6667, 0.3746], ["C", 0.3333, 0.0, 0.3746], ["C", 0.1667, 0.1667, 0.3746], ["C", 0.3333, 0.5, 0.3746], ["C", 0.5, 0.8333, 0.3746], ["C", 0.5, 0.3333, 0.3746], ["C", 0.6667, 0.6667, 0.3746], ["C", 0.8333, 0.0, 0.3746], ["C", 0.6667, 0.1667, 0.3746], ["C", 0.8333, 0.5, 0.3746], ["C", 0.0, 0.8333, 0.3746], ["C", 0.0, 0.3333, 0.3746], ["H", 0.1667, 0.6667, 0.3506], ["H", 0.3333, 0.0, 0.3506], ["H", 0.1667, 0.1667, 0.3506], ["H", 0.3333, 0.5, 0.3506], ["H", 0.5, 0.8333, 0.3506], ["H", 0.5, 0.3333, 0.3506], ["H", 0.6667, 0.6667, 0.3506], ["H", 0.8333, 0.0, 0.3506], ["H", 0.6667, 0.1667, 0.3506], ["H", 0.8333, 0.5, 0.3506], ["H", 0.0, 0.8333, 0.3506], ["H", 0.0, 0.3333, 0.3506], ["Si", 0.9937, 0.5077, 0.9994], ["Si", 0.1646, 0.8413, 0.9999], ["Si", 0.9961, 0.0022, 0.9994], ["Si", 0.162, 0.3416, 0.0002], ["Si", 0.335, 0.6759, 0.9998], ["Si", 0.3246, 0.1676, 0.0001], ["Si", 0.4965, 0.5062, 0.9992], ["Si", 0.6688, 0.8429, 0.9996], ["Si", 0.4978, 0.0033, 0.9998], ["Si", 0.6644, 0.3394, 0.9985], ["Si", 0.8312, 0.6737, 0.9998], ["Si", 0.8288, 0.1674, 0.9995], ["C", 0.1654, 0.6716, 0.0129], ["C", 0.3321, 0.0048, 0.0145], ["C", 0.1609, 0.1725, 0.0137], ["C", 0.3314, 0.5062, 0.0139], ["C", 0.5007, 0.8384, 0.0142], ["C", 0.496, 0.3373, 0.0124], ["C", 0.664, 0.6717, 0.0131], ["C", 0.8325, 0.005, 0.0149], ["C", 0.6642, 0.1721, 0.0131], ["C", 0.828, 0.5052, 0.014], ["C", 0.9971, 0.8364, 0.0146], ["C", 0.9944, 0.3386, 0.0129], ["Si", 0.1665, 0.6675, 0.0559], ["Si", 0.3332, 0.0007, 0.0564], ["Si", 0.1653, 0.1675, 0.0562], ["Si", 0.3333, 0.5011, 0.0564], ["Si", 0.5004, 0.8341, 0.0564], ["Si", 0.4995, 0.334, 0.0558], ["Si", 0.6663, 0.6676, 0.0561], ["Si", 0.8333, 0.0008, 0.0565], ["Si", 0.6662, 0.1677, 0.0559], ["Si", 0.8323, 0.5009, 0.0563], ["Si", 0.9994, 0.8336, 0.0565], ["Si", 0.9988, 0.334, 0.056], ["C", 0.1667, 0.5, 0.0705], ["C", 0.3333, 0.8333, 0.0705], ["C", 0.1667, 1.0, 0.0705], ["C", 0.3333, 0.3333, 0.0705], ["C", 0.5, 0.6667, 0.0705], ["C", 0.5, 0.1667, 0.0705], ["C", 0.6667, 0.5, 0.0705], ["C", 0.8333, 0.8333, 0.0705], ["C", 0.6667, 1.0, 0.0705], ["C", 0.8333, 0.3333, 0.0705], ["C", 0.0, 0.6667, 0.0705], ["C", 0.0, 0.1667, 0.0705], ["Si", 0.1667, 0.5, 0.1129], ["Si", 0.3333, 0.8333, 0.1129], ["Si", 0.1667, 1.0, 0.1129], ["Si", 0.3333, 0.3333, 0.1129], ["Si", 0.5, 0.6667, 0.1129], ["Si", 0.5, 0.1667, 0.1129], ["Si", 0.6667, 0.5, 0.1129], ["Si", 0.8333, 0.8333, 0.1129], ["Si", 0.6667, 1.0, 0.1129], ["Si", 0.8333, 0.3333, 0.1129], ["Si", 0.0, 0.6667, 0.1129], ["Si", 0.0, 0.1667, 0.1129], ["C", 0.1667, 0.6667, 0.1271], ["C", 0.3333, 0.0, 0.1271], ["C", 0.1667, 0.1667, 0.1271], ["C", 0.3333, 0.5, 0.1271], ["C", 0.5, 0.8333, 0.1271], ["C", 0.5, 0.3333, 0.1271], ["C", 0.6667, 0.6667, 0.1271], ["C", 0.8333, 0.0, 0.1271], ["C", 0.6667, 0.1667, 0.1271], ["C", 0.8333, 0.5, 0.1271], ["C", 0.0, 0.8333, 0.1271], ["C", 0.0, 0.3333, 0.1271], ["Si", 0.1667, 0.6667, 0.1694], ["Si", 0.3333, 0.0, 0.1694], ["Si", 0.1667, 0.1667, 0.1694], ["Si", 0.3333, 0.5, 0.1694], ["Si", 0.5, 0.8333, 0.1694], ["Si", 0.5, 0.3333, 0.1694], ["Si", 0.6667, 0.6667, 0.1694], ["Si", 0.8333, 0.0, 0.1694], ["Si", 0.6667, 0.1667, 0.1694], ["Si", 0.8333, 0.5, 0.1694], ["Si", 0.0, 0.8333, 0.1694], ["Si", 0.0, 0.3333, 0.1694], ["C", 1.0, 0.5, 0.1834], ["C", 0.1667, 0.8333, 0.1834], ["C", 0.0, 0.0, 0.1834], ["C", 0.1667, 0.3333, 0.1834], ["C", 0.3333, 0.6667, 0.1834], ["C", 0.3333, 0.1667, 0.1834], ["C", 0.5, 0.5, 0.1834], ["C", 0.6667, 0.8333, 0.1834], ["C", 0.5, 1.0, 0.1834], ["C", 0.6667, 0.3333, 0.1834], ["C", 0.8333, 0.6667, 0.1834], ["C", 0.8333, 0.1667, 0.1834], ["Si", 1.0, 0.5, 0.2259], ["Si", 0.1667, 0.8333, 0.2259], ["Si", 0.0, 0.0, 0.2259], ["Si", 0.1667, 0.3333, 0.2259], ["Si", 0.3333, 0.6667, 0.2259], ["Si", 0.3333, 0.1667, 0.2259], ["Si", 0.5, 0.5, 0.2259], ["Si", 0.6667, 0.8333, 0.2259], ["Si", 0.5, 1.0, 0.2259], ["Si", 0.6667, 0.3333, 0.2259], ["Si", 0.8333, 0.6667, 0.2259], ["Si", 0.8333, 0.1667, 0.2259], ["C", 0.1667, 0.6667, 0.24], ["C", 0.3333, 0.0, 0.24], ["C", 0.1667, 0.1667, 0.24], ["C", 0.3333, 0.5, 0.24], ["C", 0.5, 0.8333, 0.24], ["C", 0.5, 0.3333, 0.24], ["C", 0.6667, 0.6667, 0.24], ["C", 0.8333, 0.0, 0.24], ["C", 0.6667, 0.1667, 0.24], ["C", 0.8333, 0.5, 0.24], ["C", 0.0, 0.8333, 0.24], ["C", 0.0, 0.3333, 0.24], ["H", 0.1667, 0.6667, 0.264], ["H", 0.3333, 0.0, 0.264], ["H", 0.1667, 0.1667, 0.264], ["H", 0.3333, 0.5, 0.264], ["H", 0.5, 0.8333, 0.264], ["H", 0.5, 0.3333, 0.264], ["H", 0.6667, 0.6667, 0.264], ["H", 0.8333, 0.0, 0.264], ["H", 0.6667, 0.1667, 0.264], ["H", 0.8333, 0.5, 0.264], ["H", 0.0, 0.8333, 0.264], ["H", 0.0, 0.3333, 0.264], ["O", 0.8746, 0.4952, 0.8585], ["O", 0.9801, 0.9802, 0.9636], ["O", 0.185, 0.2372, 0.797], ["O", 0.1733, 0.8401, 0.6518], ["Ta", 0.5639, 0.6834, 0.8335], ["O", 0.6752, 0.8751, 0.8109], ["Ta", 0.5652, 0.958, 0.7834], ["Be", 0.4244, 0.2281, 0.7251], ["O", 0.8979, 0.0025, 0.8569], ["O", 0.3216, 0.6079, 0.906], ["O", 0.8192, 0.8986, 0.915], ["O", 0.8484, 0.1599, 0.6505], ["O", 0.3993, 0.9577, 0.8603], ["O", 0.4569, 0.5407, 0.7981], ["Ta", 0.638, 0.661, 0.6829], ["O", 0.9457, 0.4664, 0.9078], ["Ta", 0.0318, 0.381, 0.68], ["Ta", 0.954, 0.4868, 0.7692], ["O", 0.6287, 0.2912, 0.6526], ["O", 0.4681, 0.1249, 0.705], ["O", 0.2952, 0.3475, 0.9116], ["O", 0.7241, 0.7196, 0.8556], ["O", 0.9834, 0.6462, 0.8028], ["Be", 0.8929, 0.5109, 0.8258], ["Ta", 0.3246, 0.5015, 0.9391], ["O", 0.6522, 0.5262, 0.7048], ["O", 0.6102, 0.2531, 0.861], ["Ta", 0.3402, 0.7825, 0.8838], ["Be", 0.8173, 0.2259, 0.8165], ["Ta", 0.2848, 0.5646, 0.7763], ["O", 0.4172, 0.7599, 0.7868], ["O", 0.6022, 0.1025, 0.8111], ["O", 0.3308, 0.8229, 0.7019], ["Ta", 0.1961, 0.1816, 0.6794], ["O", 0.8318, 0.8046, 0.6991], ["O", 0.8251, 0.6814, 0.9615], ["Ta", 0.9974, 0.8199, 0.682], ["O", 0.834, 0.2238, 0.8511], ["O", 0.3373, 0.7069, 0.6525], ["Be", 0.1709, 0.6829, 0.716], ["Ta", 0.9203, 0.8628, 0.8817], ["O", 0.8192, 0.1498, 0.9629], ["O", 0.2807, 0.9809, 0.8069], ["O", 0.3051, 0.4386, 0.7517], ["O", 0.4973, 0.9892, 0.9636], ["O", 0.3472, 0.2875, 0.7027], ["O", 0.0576, 0.2268, 0.7001], ["Be", 0.5215, 0.1563, 0.6713], ["O", 0.9215, 0.1585, 0.8062], ["O", 0.9618, 0.95, 0.8019], ["O", 0.6926, 0.8579, 0.9628], ["O", 0.321, 0.1684, 0.6494], ["Ta", 0.4527, 0.1301, 0.8389], ["O", 0.8731, 0.1642, 0.8998], ["Be", 0.4228, 0.854, 0.9425], ["O", 0.0221, 0.0006, 0.6516], ["Ta", 0.7872, 0.306, 0.8849], ["Ta", 0.7291, 0.0287, 0.9285], ["O", 0.1533, 0.6863, 0.872], ["O", 0.1075, 0.2842, 0.8539], ["O", 0.4734, 0.0009, 0.6525], ["Ta", 0.8406, 0.5333, 0.9349], ["O", 0.3498, 0.6851, 0.9621], ["O", 0.3102, 0.169, 0.8578], ["O", 0.4269, 0.978, 0.7563], ["Be", 0.0223, 0.11, 0.7856], ["O", 0.1811, 0.5493, 0.6983], ["O", 0.5269, 0.5339, 0.6503], ["O", 0.1036, 0.9838, 0.9034], ["O", 0.1661, 0.8595, 0.964], ["O", 0.6847, 0.4073, 0.9093], ["O", 0.168, 0.3736, 0.9632], ["O", 0.7685, 0.0198, 0.701], ["O", 0.6881, 0.8532, 0.6515], ["O", 0.4665, 0.2756, 0.8082], ["O", 0.4828, 0.515, 0.9616], ["O", 0.4542, 0.7432, 0.8533], ["Be", 0.4164, 0.975, 0.7199], ["O", 0.1425, 0.4605, 0.8041], ["Be", 0.0904, 0.2935, 0.8165], ["O", 0.6723, 0.3568, 0.9613], ["O", 0.4363, 0.4845, 0.8543], ["Be", 0.929, 0.1607, 0.8667], ["Be", 0.3514, 0.6771, 0.6885], ["O", 0.7165, 0.0392, 0.7569], ["Ta", 0.0723, 0.8572, 0.8065], ["O", 0.0293, 0.8432, 0.8484], ["Be", 0.5799, 0.2534, 0.9281], ["Be", 0.1223, 0.0267, 0.7425], ["Ta", 0.2871, 0.3216, 0.87], ["Be", 0.9896, 0.6009, 0.8819], ["O", 0.9538, 0.3229, 0.7557], ["O", 0.0444, 0.709, 0.705], ["O", 0.8736, 0.3072, 0.7039], ["Ta", 0.8857, 0.1475, 0.7299], ["O", 0.9967, 0.4822, 0.6492], ["O", 0.4193, 0.1548, 0.9172], ["O", 0.0053, 0.0815, 0.7499], ["O", 0.6669, 0.1728, 0.917], ["O", 0.1168, 0.8954, 0.7628], ["O", 0.2961, 0.1503, 0.9644], ["Ta", 0.2478, 0.0099, 0.9322], ["Be", 0.2935, 0.0008, 0.7695], ["Be", 0.8527, 0.9872, 0.8211], ["O", 0.8485, 0.6875, 0.6512], ["O", 0.8444, 0.3785, 0.8042], ["Be", 0.7681, 0.0096, 0.6674], ["O", 0.822, 0.5014, 0.747], ["O", 0.1576, 0.62, 0.753], ["Ta", 0.3818, 0.3315, 0.7787], ["O", 0.1254, 0.0063, 0.7043], ["O", 0.303, 0.8622, 0.9198], ["O", 0.4903, 0.6779, 0.6994], ["O", 0.1632, 0.3268, 0.6511], ["O", 0.9148, 0.6872, 0.9031], ["Be", 0.6733, 0.466, 0.7337], ["O", 0.5422, 0.8814, 0.9154], ["Be", 0.3267, 0.8518, 0.6656], ["O", 0.9728, 0.5225, 0.9633], ["O", 0.2965, 0.1436, 0.7531], ["O", 0.5285, 0.3604, 0.749], ["Be", 0.8374, 0.8552, 0.9498]]}, "structure_after_r2scan": {"lattice_angstrom": [[9.228, 5.328, 0.0], [-9.228, 5.328, 0.0], [0.0, 0.0, 44.586]], "sites_fractional": [["Si", 0.9995, 0.4964, 0.6136], ["Si", 0.1686, 0.8329, 0.6144], ["Si", 0.0051, 0.9978, 0.615], ["Si", 0.1694, 0.3318, 0.6138], ["Si", 0.3361, 0.6703, 0.6159], ["Si", 0.3343, 0.1664, 0.6128], ["Si", 0.5066, 0.5031, 0.6145], ["Si", 0.6723, 0.8352, 0.6147], ["Si", 0.4997, 0.9994, 0.6151], ["Si", 0.6608, 0.3231, 0.6177], ["Si", 0.8362, 0.6661, 0.6145], ["Si", 0.838, 0.1646, 0.6145], ["C", 0.1676, 0.6655, 0.6009], ["C", 0.3346, 0.9992, 0.6001], ["C", 0.1673, 0.1657, 0.5999], ["C", 0.3363, 0.502, 0.6021], ["C", 0.5031, 0.834, 0.6013], ["C", 0.5019, 0.3339, 0.6009], ["C", 0.6712, 0.6689, 0.6003], ["C", 0.8384, 0.9992, 0.6005], ["C", 0.6689, 0.1634, 0.6014], ["C", 0.8301, 0.4951, 0.6022], ["C", 0.0026, 0.8317, 0.6005], ["C", 0.0027, 0.3319, 0.6001], ["Si", 0.1669, 0.6665, 0.5584], ["Si", 0.3335, 0.9997, 0.558], ["Si", 0.1662, 0.1663, 0.5578], ["Si", 0.3338, 0.5007, 0.5587], ["Si", 0.5007, 0.8337, 0.5586], ["Si", 0.5009, 0.3337, 0.5585], ["Si", 0.6677, 0.6673, 0.5582], ["Si", 0.8343, 0.9997, 0.5583], ["Si", 0.6668, 0.1659, 0.5587], ["Si", 0.8317, 0.4984, 0.5589], ["Si", 0.0004, 0.8331, 0.5581], ["Si", 0.0003, 0.3327, 0.5579], ["C", 0.1667, 0.5, 0.5442], ["C", 0.3333, 0.8333, 0.5442], ["C", 0.1667, 1.0, 0.5442], ["C", 0.3333, 0.3333, 0.5442], ["C", 0.5, 0.6667, 0.5442], ["C", 0.5, 0.1667, 0.5442], ["C", 0.6667, 0.5, 0.5442], ["C", 0.8333, 0.8333, 0.5442], ["C", 0.6667, 1.0, 0.5442], ["C", 0.8333, 0.3333, 0.5442], ["C", 0.0, 0.6667, 0.5442], ["C", 0.0, 0.1667, 0.5442], ["Si", 0.1667, 0.5, 0.5017], ["Si", 0.3333, 0.8333, 0.5017], ["Si", 0.1667, 1.0, 0.5017], ["Si", 0.3333, 0.3333, 0.5017], ["Si", 0.5, 0.6667, 0.5017], ["Si", 0.5, 0.1667, 0.5017], ["Si", 0.6667, 0.5, 0.5017], ["Si", 0.8333, 0.8333, 0.5017], ["Si", 0.6667, 1.0, 0.5017], ["Si", 0.8333, 0.3333, 0.5017], ["Si", 0.0, 0.6667, 0.5017], ["Si", 0.0, 0.1667, 0.5017], ["C", 0.1667, 0.6667, 0.4875], ["C", 0.3333, 0.0, 0.4875], ["C", 0.1667, 0.1667, 0.4875], ["C", 0.3333, 0.5, 0.4875], ["C", 0.5, 0.8333, 0.4875], ["C", 0.5, 0.3333, 0.4875], ["C", 0.6667, 0.6667, 0.4875], ["C", 0.8333, 0.0, 0.4875], ["C", 0.6667, 0.1667, 0.4875], ["C", 0.8333, 0.5, 0.4875], ["C", 0.0, 0.8333, 0.4875], ["C", 0.0, 0.3333, 0.4875], ["Si", 0.1667, 0.6667, 0.4452], ["Si", 0.3333, 0.0, 0.4452], ["Si", 0.1667, 0.1667, 0.4452], ["Si", 0.3333, 0.5, 0.4452], ["Si", 0.5, 0.8333, 0.4452], ["Si", 0.5, 0.3333, 0.4452], ["Si", 0.6667, 0.6667, 0.4452], ["Si", 0.8333, 0.0, 0.4452], ["Si", 0.6667, 0.1667, 0.4452], ["Si", 0.8333, 0.5, 0.4452], ["Si", 0.0, 0.8333, 0.4452], ["Si", 0.0, 0.3333, 0.4452], ["C", 1.0, 0.5, 0.4312], ["C", 0.1667, 0.8333, 0.4312], ["C", 0.0, 0.0, 0.4312], ["C", 0.1667, 0.3333, 0.4312], ["C", 0.3333, 0.6667, 0.4312], ["C", 0.3333, 0.1667, 0.4312], ["C", 0.5, 0.5, 0.4312], ["C", 0.6667, 0.8333, 0.4312], ["C", 0.5, 1.0, 0.4312], ["C", 0.6667, 0.3333, 0.4312], ["C", 0.8333, 0.6667, 0.4312], ["C", 0.8333, 0.1667, 0.4312], ["Si", 1.0, 0.5, 0.3887], ["Si", 0.1667, 0.8333, 0.3887], ["Si", 0.0, 0.0, 0.3887], ["Si", 0.1667, 0.3333, 0.3887], ["Si", 0.3333, 0.6667, 0.3887], ["Si", 0.3333, 0.1667, 0.3887], ["Si", 0.5, 0.5, 0.3887], ["Si", 0.6667, 0.8333, 0.3887], ["Si", 0.5, 1.0, 0.3887], ["Si", 0.6667, 0.3333, 0.3887], ["Si", 0.8333, 0.6667, 0.3887], ["Si", 0.8333, 0.1667, 0.3887], ["C", 0.1667, 0.6667, 0.3746], ["C", 0.3333, 0.0, 0.3746], ["C", 0.1667, 0.1667, 0.3746], ["C", 0.3333, 0.5, 0.3746], ["C", 0.5, 0.8333, 0.3746], ["C", 0.5, 0.3333, 0.3746], ["C", 0.6667, 0.6667, 0.3746], ["C", 0.8333, 0.0, 0.3746], ["C", 0.6667, 0.1667, 0.3746], ["C", 0.8333, 0.5, 0.3746], ["C", 0.0, 0.8333, 0.3746], ["C", 0.0, 0.3333, 0.3746], ["H", 0.1667, 0.6667, 0.3506], ["H", 0.3333, 0.0, 0.3506], ["H", 0.1667, 0.1667, 0.3506], ["H", 0.3333, 0.5, 0.3506], ["H", 0.5, 0.8333, 0.3506], ["H", 0.5, 0.3333, 0.3506], ["H", 0.6667, 0.6667, 0.3506], ["H", 0.8333, 0.0, 0.3506], ["H", 0.6667, 0.1667, 0.3506], ["H", 0.8333, 0.5, 0.3506], ["H", 0.0, 0.8333, 0.3506], ["H", 0.0, 0.3333, 0.3506], ["Si", 0.9952, 0.5026, 0.0], ["Si", 0.1651, 0.8364, 0.0003], ["Si", 0.9957, 0.997, 0.9994], ["Si", 0.1626, 0.3363, 0.0005], ["Si", 0.3356, 0.6705, 1.0], ["Si", 0.325, 0.1621, 0.0001], ["Si", 0.4977, 0.5009, 0.9999], ["Si", 0.6698, 0.8377, 1.0], ["Si", 0.4955, 0.9977, 0.0001], ["Si", 0.6653, 0.3339, 0.9989], ["Si", 0.832, 0.668, 0.9999], ["Si", 0.8285, 0.1617, 0.9998], ["C", 0.1663, 0.6676, 0.0131], ["C", 0.3316, 0.0005, 0.0149], ["C", 0.1616, 0.168, 0.0135], ["C", 0.332, 0.5015, 0.0141], ["C", 0.5013, 0.8343, 0.0141], ["C", 0.4967, 0.3323, 0.0124], ["C", 0.665, 0.6672, 0.0133], ["C", 0.8329, 0.0008, 0.0151], ["C", 0.6637, 0.1668, 0.0131], ["C", 0.829, 0.5007, 0.0141], ["C", 0.9975, 0.832, 0.0145], ["C", 0.9948, 0.3337, 0.013], ["Si", 0.1667, 0.6669, 0.056], ["Si", 0.3331, 0.0, 0.0566], ["Si", 0.1652, 0.1666, 0.0561], ["Si", 0.3333, 0.5004, 0.0565], ["Si", 0.5005, 0.8335, 0.0564], ["Si", 0.4995, 0.3329, 0.0558], ["Si", 0.6665, 0.6669, 0.0562], ["Si", 0.8333, 0.0001, 0.0566], ["Si", 0.666, 0.1667, 0.0559], ["Si", 0.8324, 0.5002, 0.0564], ["Si", 0.9994, 0.8328, 0.0565], ["Si", 0.9987, 0.333, 0.0561], ["C", 0.1667, 0.5, 0.0705], ["C", 0.3333, 0.8333, 0.0705], ["C", 0.1667, 1.0, 0.0705], ["C", 0.3333, 0.3333, 0.0705], ["C", 0.5, 0.6667, 0.0705], ["C", 0.5, 0.1667, 0.0705], ["C", 0.6667, 0.5, 0.0705], ["C", 0.8333, 0.8333, 0.0705], ["C", 0.6667, 1.0, 0.0705], ["C", 0.8333, 0.3333, 0.0705], ["C", 0.0, 0.6667, 0.0705], ["C", 0.0, 0.1667, 0.0705], ["Si", 0.1667, 0.5, 0.1129], ["Si", 0.3333, 0.8333, 0.1129], ["Si", 0.1667, 1.0, 0.1129], ["Si", 0.3333, 0.3333, 0.1129], ["Si", 0.5, 0.6667, 0.1129], ["Si", 0.5, 0.1667, 0.1129], ["Si", 0.6667, 0.5, 0.1129], ["Si", 0.8333, 0.8333, 0.1129], ["Si", 0.6667, 1.0, 0.1129], ["Si", 0.8333, 0.3333, 0.1129], ["Si", 0.0, 0.6667, 0.1129], ["Si", 0.0, 0.1667, 0.1129], ["C", 0.1667, 0.6667, 0.1271], ["C", 0.3333, 0.0, 0.1271], ["C", 0.1667, 0.1667, 0.1271], ["C", 0.3333, 0.5, 0.1271], ["C", 0.5, 0.8333, 0.1271], ["C", 0.5, 0.3333, 0.1271], ["C", 0.6667, 0.6667, 0.1271], ["C", 0.8333, 0.0, 0.1271], ["C", 0.6667, 0.1667, 0.1271], ["C", 0.8333, 0.5, 0.1271], ["C", 0.0, 0.8333, 0.1271], ["C", 0.0, 0.3333, 0.1271], ["Si", 0.1667, 0.6667, 0.1694], ["Si", 0.3333, 0.0, 0.1694], ["Si", 0.1667, 0.1667, 0.1694], ["Si", 0.3333, 0.5, 0.1694], ["Si", 0.5, 0.8333, 0.1694], ["Si", 0.5, 0.3333, 0.1694], ["Si", 0.6667, 0.6667, 0.1694], ["Si", 0.8333, 0.0, 0.1694], ["Si", 0.6667, 0.1667, 0.1694], ["Si", 0.8333, 0.5, 0.1694], ["Si", 0.0, 0.8333, 0.1694], ["Si", 0.0, 0.3333, 0.1694], ["C", 1.0, 0.5, 0.1834], ["C", 0.1667, 0.8333, 0.1834], ["C", 0.0, 0.0, 0.1834], ["C", 0.1667, 0.3333, 0.1834], ["C", 0.3333, 0.6667, 0.1834], ["C", 0.3333, 0.1667, 0.1834], ["C", 0.5, 0.5, 0.1834], ["C", 0.6667, 0.8333, 0.1834], ["C", 0.5, 1.0, 0.1834], ["C", 0.6667, 0.3333, 0.1834], ["C", 0.8333, 0.6667, 0.1834], ["C", 0.8333, 0.1667, 0.1834], ["Si", 1.0, 0.5, 0.2259], ["Si", 0.1667, 0.8333, 0.2259], ["Si", 0.0, 0.0, 0.2259], ["Si", 0.1667, 0.3333, 0.2259], ["Si", 0.3333, 0.6667, 0.2259], ["Si", 0.3333, 0.1667, 0.2259], ["Si", 0.5, 0.5, 0.2259], ["Si", 0.6667, 0.8333, 0.2259], ["Si", 0.5, 1.0, 0.2259], ["Si", 0.6667, 0.3333, 0.2259], ["Si", 0.8333, 0.6667, 0.2259], ["Si", 0.8333, 0.1667, 0.2259], ["C", 0.1667, 0.6667, 0.24], ["C", 0.3333, 0.0, 0.24], ["C", 0.1667, 0.1667, 0.24], ["C", 0.3333, 0.5, 0.24], ["C", 0.5, 0.8333, 0.24], ["C", 0.5, 0.3333, 0.24], ["C", 0.6667, 0.6667, 0.24], ["C", 0.8333, 0.0, 0.24], ["C", 0.6667, 0.1667, 0.24], ["C", 0.8333, 0.5, 0.24], ["C", 0.0, 0.8333, 0.24], ["C", 0.0, 0.3333, 0.24], ["H", 0.1667, 0.6667, 0.264], ["H", 0.3333, 0.0, 0.264], ["H", 0.1667, 0.1667, 0.264], ["H", 0.3333, 0.5, 0.264], ["H", 0.5, 0.8333, 0.264], ["H", 0.5, 0.3333, 0.264], ["H", 0.6667, 0.6667, 0.264], ["H", 0.8333, 0.0, 0.264], ["H", 0.6667, 0.1667, 0.264], ["H", 0.8333, 0.5, 0.264], ["H", 0.0, 0.8333, 0.264], ["H", 0.0, 0.3333, 0.264], ["O", 0.8841, 0.4783, 0.8588], ["O", 0.9773, 0.9716, 0.9637], ["O", 0.1996, 0.2159, 0.7973], ["O", 0.1746, 0.8337, 0.6519], ["Ta", 0.5726, 0.6687, 0.8334], ["O", 0.6879, 0.8616, 0.8113], ["Ta", 0.5727, 0.9381, 0.7833], ["Be", 0.4296, 0.2097, 0.7251], ["O", 0.9081, 0.9868, 0.8571], ["O", 0.3318, 0.5957, 0.9064], ["O", 0.8228, 0.8778, 0.915], ["O", 0.853, 0.1571, 0.6512], ["O", 0.4027, 0.9402, 0.8614], ["O", 0.4705, 0.5207, 0.798], ["Ta", 0.6432, 0.653, 0.6828], ["O", 0.9525, 0.4508, 0.9089], ["Ta", 0.0312, 0.3695, 0.6794], ["Ta", 0.962, 0.4738, 0.7687], ["O", 0.6309, 0.2851, 0.653], ["O", 0.4772, 0.1115, 0.7052], ["O", 0.3036, 0.3347, 0.913], ["O", 0.7311, 0.7034, 0.8556], ["O", 0.993, 0.6276, 0.803], ["Be", 0.9059, 0.4946, 0.826], ["Ta", 0.329, 0.4893, 0.9399], ["O", 0.6557, 0.5194, 0.7057], ["O", 0.6213, 0.2314, 0.8612], ["Ta", 0.3468, 0.7657, 0.8842], ["Be", 0.8579, 0.225, 0.8172], ["Ta", 0.2925, 0.5462, 0.7761], ["O", 0.4289, 0.7385, 0.7882], ["O", 0.5894, 0.0701, 0.8113], ["O", 0.3334, 0.8113, 0.7016], ["Ta", 0.1997, 0.1721, 0.6794], ["O", 0.8368, 0.7962, 0.7], ["O", 0.8271, 0.6718, 0.9614], ["Ta", 0.0003, 0.81, 0.682], ["O", 0.8509, 0.2103, 0.8512], ["O", 0.3391, 0.6995, 0.6523], ["Be", 0.1754, 0.6725, 0.7146], ["Ta", 0.9308, 0.8482, 0.8819], ["O", 0.8183, 0.1393, 0.9633], ["O", 0.2871, 0.9641, 0.8072], ["O", 0.3135, 0.4193, 0.7523], ["O", 0.4844, 0.9797, 0.964], ["O", 0.3492, 0.2699, 0.7038], ["O", 0.0635, 0.2186, 0.7005], ["Be", 0.5286, 0.1465, 0.6712], ["O", 0.9421, 0.1456, 0.8068], ["O", 0.971, 0.9329, 0.802], ["O", 0.695, 0.8482, 0.9631], ["O", 0.3237, 0.1629, 0.6494], ["Ta", 0.4607, 0.1117, 0.8394], ["O", 0.885, 0.1496, 0.9002], ["Be", 0.4267, 0.844, 0.943], ["O", 0.0243, 0.9943, 0.6522], ["Ta", 0.7989, 0.2901, 0.885], ["Ta", 0.7393, 0.0146, 0.929], ["O", 0.1598, 0.6655, 0.8725], ["O", 0.1204, 0.266, 0.8547], ["O", 0.4752, 0.9933, 0.6524], ["Ta", 0.8457, 0.5206, 0.9351], ["O", 0.3531, 0.6759, 0.9624], ["O", 0.3241, 0.1564, 0.8593], ["O", 0.4324, 0.9552, 0.756], ["Be", 0.0364, 0.093, 0.7856], ["O", 0.1846, 0.538, 0.6979], ["O", 0.5284, 0.5266, 0.6506], ["O", 0.1102, 0.9701, 0.9037], ["O", 0.1673, 0.8507, 0.9641], ["O", 0.6932, 0.3926, 0.9089], ["O", 0.169, 0.3647, 0.9634], ["O", 0.775, 0.0116, 0.7015], ["O", 0.691, 0.8487, 0.6519], ["O", 0.4786, 0.2591, 0.8087], ["O", 0.4872, 0.5063, 0.9623], ["O", 0.4679, 0.7313, 0.8545], ["Be", 0.4241, 0.9606, 0.7198], ["O", 0.161, 0.4418, 0.8053], ["Be", 0.1123, 0.2755, 0.8172], ["O", 0.6776, 0.3486, 0.9616], ["O", 0.4451, 0.4713, 0.8549], ["Be", 0.9425, 0.1451, 0.8672], ["Be", 0.3548, 0.6658, 0.6874], ["O", 0.7312, 0.0289, 0.7585], ["Ta", 0.0807, 0.8398, 0.8064], ["O", 0.0361, 0.8243, 0.8484], ["Be", 0.5919, 0.2427, 0.9283], ["Be", 0.1325, 0.011, 0.7421], ["Ta", 0.2998, 0.3084, 0.8714], ["Be", 0.9962, 0.583, 0.8825], ["O", 0.9653, 0.3094, 0.7566], ["O", 0.0468, 0.6977, 0.705], ["O", 0.8802, 0.2968, 0.7054], ["Ta", 0.8957, 0.1351, 0.7305], ["O", 0.9963, 0.4767, 0.65], ["O", 0.4309, 0.1441, 0.9181], ["O", 0.0166, 0.0675, 0.7501], ["O", 0.6784, 0.1605, 0.9174], ["O", 0.1247, 0.8781, 0.7627], ["O", 0.2975, 0.1396, 0.9643], ["Ta", 0.2584, 0.9991, 0.9327], ["Be", 0.3015, 0.9815, 0.7696], ["Be", 0.8633, 0.9704, 0.8213], ["O", 0.8464, 0.6806, 0.6516], ["O", 0.8604, 0.3629, 0.8046], ["Be", 0.7732, 0.0042, 0.6677], ["O", 0.8266, 0.4855, 0.7472], ["O", 0.165, 0.6038, 0.7536], ["Ta", 0.3967, 0.3159, 0.779], ["O", 0.1318, 0.9945, 0.7041], ["O", 0.3061, 0.8462, 0.9197], ["O", 0.4949, 0.6702, 0.6994], ["O", 0.1654, 0.3202, 0.6515], ["O", 0.9229, 0.6722, 0.903], ["Be", 0.6795, 0.4513, 0.7331], ["O", 0.5499, 0.8735, 0.9167], ["Be", 0.3293, 0.8436, 0.6652], ["O", 0.9766, 0.5144, 0.9638], ["O", 0.3064, 0.1242, 0.7531], ["O", 0.5383, 0.3411, 0.7486], ["Be", 0.8392, 0.8395, 0.9502]]}, "definitions": "The barrier for holes is the channel's valence edge less the insulator's, and that for electrons is the insulator's conduction edge less the channel's. By our own rule, the glass's valence edge passes over one filled level for every 20 anions, which in oxides usually puts it 0.2 to 0.7 eV under the highest, and with nitrogen can put it further. Its conduction edge passes over up to as many empty levels that are spread over fewer than ten atoms.", "run_times": ["r²SCAN and HSE06 on the channel's crystal (8 atoms): 8 s on 16 vCPUs (Intel Xeon).", "melt, quench and vibrations of the glass with PET-MAD, 6 runs (110 atoms): 1,181 to 3,179 s each on 4 vCPUs (AMD EPYC, Intel Xeon).", "r²SCAN relaxation of the glass in the DFT code, 6 runs (110 atoms): 138 to 606 s each on 16 vCPUs (AMD EPYC, Intel Xeon).", "levels of the glass in the DFT code, once with HSE06 and twice with dielectric-dependent PBE0, 6 runs (110 atoms): 315 to 373 s each on 16 vCPUs (AMD EPYC, Intel Xeon).", "melt and quench of the insulator on the channel with PET-MAD, 10 runs (290 atoms): 1,152 to 1,842 s each on 16 vCPUs (AMD EPYC, Intel Xeon).", "r²SCAN relaxation of the stack in the DFT code, 10 runs (386 atoms): 238 to 728 s each on 16 vCPUs (Intel Xeon)."]}